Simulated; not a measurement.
{"material": "amorphous SiO₂/largely crystalline HfO₂ with an oxide layer of 50% B and 50% Lu", "family": "dipole layers between amorphous silica and largely crystalline hafnia", "design": {"dopant": "B", "codopant": "Lu", "share": 50}, "added_cations_1e14_per_cm2": {"B": 3.63, "Lu": 3.63}, "method": "Learned potentials made this structure. NEP89 quenched the two films, and PET-MAD relaxed them, and then, with every mass set to 25 u, melted the middle of the stack at 5000 K, held it at 3200 K for 4.5 ps, cooled it to 1400 K in 9 ps and then to 100 K, and relaxed it. r²SCAN at 500 eV (PAW, Γ point, dipole correction) then relaxed it for up to 12 steps, towards 0.12 eV/Å. Atoms tagged 0 stayed where the potentials put them, and those tagged 2 moved as one body. The undoped stacks' and crystalline oxides' values were calculated beforehand in the DFT code, with the same PAW files. A threshold shift is the vacuum step of a blank, which is the same stack with a layer of HfO₂, less this stack's.", "check_against_measurements": "This method missed its check: for six elements, differences between mean shifts were 0.32 V off, where 0.25 was allowed and predicting no change gives 0.44. That supports a large change's direction, and not its size. The other quantities are unchecked. No measured shift was compared for B. No measured shift was compared for Lu.", "limits": "There is no silicon channel, gate metal or fixed charge, and the layer was put at the interface by hand. The potentials have no explicit long-range electrostatics. PET-MAD's energies favour large dipoles more than r²SCAN's do, so it probably exaggerates differences between layers. The slab's free faces can set its gap. The melt's height is fixed by an assumed volume for each oxide, which the added thickness mostly repeats.", "note": "This is one small glass. Its step scatters from glass to glass by 0.6 to 1.2 V, depending on the layer, so only the mean of many is a prediction. A state's shares are as the DFT code divides it among the atoms, and another division would give other shares.", "zero_of_the_shifts": "The blank only adds HfO₂ to HfO₂, which should shift nothing, yet its vacuum step lies 0.26 ± 0.05 V from that of the stack with no layer, for an unknown cause. So the zero of these shifts is unsure by about that much, and those from the blank were mostly more negative than the measured ones. This layer's mean shift is negative from the blank and positive from the stack with no layer, so the calculation doesn't show which way it moves a threshold.", "threshold_shift_of_all_cells_V": {"mean": -0.141, "standard_error": 0.079, "cells": 125, "mean_from_the_stack_with_no_layer": 0.133}, "r2SCAN": {"vacuum_step_hafnia_less_silica_eV": -3.078, "slab_gap_eV": 3.025, "highest_filled_state_shares": {"O": 0.91, "Si": 0.04, "Hf": 0.0, "B": 0.0, "Lu": 0.05}, "lowest_empty_state_shares": {"O": 0.39, "Si": 0.0, "Hf": 0.61, "B": 0.0, "Lu": 0.0}, "threshold_shift_V": 1.22, "largest_force_left_eV_per_angstrom": 0.073, "dopants": {"B": {"effective_coordination_number": 2.94, "oxygen_bond_angstrom": 1.37, "share_of_its_oxygens_on_Si": 0.36, "share_of_its_oxygens_on_Hf": 0.64}, "Lu": {"effective_coordination_number": 5.09, "oxygen_bond_angstrom": 2.223, "share_of_its_oxygens_on_Si": 0.55, "share_of_its_oxygens_on_Hf": 0.5}}, "Si_O_Si_bridges": 39, "oxygens_on_one_Si": 18, "O_O_bonds": 0}, "structure_from_the_learned_potentials": {"cell_angstrom": [10.5, 10.5, 29.0], "elements": "O O Si O Si O O O O O Si Si O O O O O O O Si O O Si O O O O O Si O O O O Si O Si O Si O O Si O O O Si O O O Si O Si Si Si Si Si O O O O O O O O O Si Si Si Si O Si O Si Hf O O O Hf Hf O O O O O O Hf Hf O O O O O O O O O O O O O O O Hf Hf O O Hf Hf O O Hf Hf O O O Hf O O Hf Hf Hf O Hf O O O O O Hf O O Hf Hf O Hf O O O O Hf Hf O O Hf Hf O O O B O Lu O B O B Lu Lu O O Lu O O O B O", "tags": "00010011011110000011101100110101000001010110010010111111110011111000000011221221212122212111122122222211211112222122112211212112221121111212111211111111111111111111", "positions_angstrom": [[3.497, 2.172, 6.248], [4.709, 10.22, 8.575], [0.591, 2.062, 8.61], [7.404, 2.569, 9.249], [2.102, 1.363, 6.258], [1.678, 7.81, 5.15], [1.543, 4.39, 16.457], [3.387, 3.47, 11.905], [9.574, 1.588, 8.266], [8.592, 0.814, 10.605], [6.052, 3.406, 9.176], [8.867, 6.449, 13.972], [5.625, 3.849, 10.677], [1.025, 2.388, 5.593], [9.637, 4.157, 6.341], [4.038, 8.484, 5.802], [7.383, 0.137, 8.217], [5.687, 0.768, 6.408], [4.706, 8.322, 10.477], [4.447, 4.612, 11.483], [10.315, 6.05, 10.218], [10.448, 8.305, 8.883], [4.375, 9.926, 10.158], [8.014, 6.924, 15.215], [1.365, 6.654, 7.531], [8.922, 6.267, 7.962], [8.232, 7.745, 10.052], [2.258, 7.601, 9.832], [2.509, 8.99, 5.908], [9.687, 0.618, 12.736], [2.26, 10.498, 5.383], [2.878, 10.241, 10.584], [4.19, 7.248, 8.179], [8.236, 1.189, 9.085], [9.948, 6.637, 5.615], [6.011, 10.142, 7.549], [7.526, 5.428, 5.921], [3.852, 7.177, 9.755], [5.747, 3.474, 6.323], [7.082, 1.182, 12.777], [4.978, 2.168, 6.862], [8.445, 6.851, 12.482], [0.764, 1.828, 10.172], [4.911, 2.234, 8.506], [9.001, 5.64, 6.47], [7.465, 9.205, 12.125], [5.216, 6.1, 6.283], [1.629, 1.094, 7.807], [2.067, 3.331, 12.842], [0.963, 3.523, 7.97], [3.856, 6.438, 13.74], [9.474, 7.008, 9.275], [6.3, 10.302, 12.372], [0.331, 8.584, 14.794], [8.604, 8.214, 11.563], [3.91, 5.711, 10.405], [4.811, 5.414, 12.874], [1.594, 1.744, 12.829], [6.573, 4.87, 8.376], [2.074, 9.091, 7.461], [1.364, 4.694, 20.095], [5.518, 0.189, 11.014], [8.783, 3.091, 12.354], [9.06, 4.844, 14.022], [8.503, 1.498, 12.09], [6.244, 4.941, 6.769], [4.938, 7.596, 6.811], [1.471, 7.997, 8.456], [6.199, 8.6, 7.083], [1.042, 6.544, 5.932], [1.518, 5.007, 5.648], [0.704, 3.779, 6.368], [9.396, 8.391, 19.742], [5.302, 9.861, 13.535], [6.402, 6.419, 22.035], [9.902, 3.896, 21.845], [6.638, 3.259, 19.908], [8.151, 5.304, 22.327], [8.147, 9.183, 23.78], [5.824, 7.089, 17.913], [6.401, 3.895, 21.843], [8.479, 10.232, 20.128], [2.901, 6.418, 22.036], [9.68, 2.676, 14.532], [4.651, 5.305, 22.327], [1.15, 0.056, 22.312], [8.154, 6.744, 23.847], [8.087, 7.054, 20.36], [9.9, 1.176, 22.027], [4.728, 7.385, 14.783], [2.649, 6.542, 17.894], [1.126, 1.116, 20.344], [2.464, 0.005, 18.142], [4.648, 9.184, 23.784], [4.651, 6.743, 23.85], [8.31, 2.416, 19.907], [6.398, 9.147, 21.831], [4.649, 3.93, 23.796], [9.901, 6.421, 22.025], [4.649, 1.488, 23.841], [9.901, 9.15, 21.829], [6.402, 7.894, 23.417], [6.223, 6.606, 19.784], [3.688, 8.583, 16.816], [2.901, 9.145, 21.83], [0.981, 5.427, 18.289], [9.788, 1.13, 19.356], [0.567, 7.326, 19.087], [8.854, 1.2, 17.488], [1.15, 5.304, 22.326], [9.901, 7.892, 23.412], [1.152, 3.93, 23.798], [1.15, 1.488, 23.843], [4.824, 5.34, 20.275], [2.901, 7.893, 23.418], [2.9, 1.171, 22.025], [9.688, 5.17, 17.51], [2.501, 1.454, 16.917], [9.901, 2.637, 23.425], [6.4, 2.637, 23.423], [3.262, 2.937, 18.179], [8.507, 9.81, 16.865], [8.149, 3.93, 23.799], [6.637, 9.87, 16.283], [2.899, 3.894, 21.842], [7.499, 3.788, 16.609], [0.736, 1.411, 16.131], [4.649, 0.055, 22.311], [1.146, 6.743, 23.847], [6.4, 1.171, 22.029], [4.253, 6.617, 16.71], [2.119, 2.806, 20.027], [8.15, 1.488, 23.845], [1.792, 8.617, 17.881], [10.417, 9.768, 18.432], [7.184, 4.978, 19.132], [0.607, 2.755, 18.515], [1.149, 9.183, 23.783], [0.403, 0.94, 14.236], [8.15, 0.058, 22.312], [8.43, 8.107, 17.912], [5.714, 2.879, 17.943], [4.901, 9.584, 15.428], [2.9, 2.637, 23.421], [2.745, 7.08, 12.832], [0.949, 8.147, 16.212], [3.088, 5.62, 15.08], [9.19, 3.558, 13.578], [9.601, 9.644, 15.184], [7.807, 6.08, 17.086], [10.397, 7.178, 14.054], [2.3, 4.476, 15.338], [1.065, 4.527, 12.552], [4.521, 2.713, 18.641], [0.97, 0.099, 11.25], [0.871, 6.57, 11.91], [1.269, 9.6, 13.948], [10.178, 8.652, 11.648], [9.692, 3.098, 16.702], [5.364, 4.836, 16.593], [2.422, 3.405, 14.494], [3.835, 0.739, 15.73], [6.2, 3.843, 16.918], [4.633, 2.355, 19.936]]}, "structure_after_r2SCAN": {"cell_angstrom": [10.5, 10.5, 29.0], "elements": "O O Si O Si O O O O O Si Si O O O O O O O Si O O Si O O O O O Si O O O O Si O Si O Si O O Si O O O Si O O O Si O Si Si Si Si Si O O O O O O O O O Si Si Si Si O Si O Si Hf O O O Hf Hf O O O O O O Hf Hf O O O O O O O O O O O O O O O Hf Hf O O Hf Hf O O Hf Hf O O O Hf O O Hf Hf Hf O Hf O O O O O Hf O O Hf Hf O Hf O O O O Hf Hf O O Hf Hf O O O B O Lu O B O B Lu Lu O O Lu O O O B O", "tags": "00010011011110000011101100110101000001010110010010111111110011111000000011221221212122212111122122222211211112222122112211212112221121111212111211111111111111111111", "positions_angstrom": [[3.497, 2.172, 6.248], [4.709, 10.22, 8.575], [0.591, 2.062, 8.61], [7.41, 2.567, 9.224], [2.102, 1.363, 6.258], [1.678, 7.81, 5.15], [2.122, 4.126, 16.593], [3.479, 3.505, 11.864], [9.574, 1.588, 8.266], [8.628, 0.873, 10.624], [6.064, 3.403, 9.148], [9.129, 6.443, 14.067], [5.687, 3.878, 10.646], [1.025, 2.388, 5.593], [9.637, 4.157, 6.341], [4.038, 8.484, 5.802], [7.383, 0.137, 8.217], [5.687, 0.768, 6.408], [4.744, 8.335, 10.48], [4.545, 4.644, 11.473], [10.389, 6.042, 10.224], [10.448, 8.305, 8.883], [4.441, 9.942, 10.166], [8.387, 6.9, 15.402], [1.365, 6.654, 7.531], [8.922, 6.267, 7.962], [8.288, 7.657, 10.139], [2.277, 7.615, 9.844], [2.509, 8.99, 5.908], [9.775, 0.601, 12.778], [2.26, 10.498, 5.383], [2.953, 10.262, 10.607], [4.19, 7.248, 8.179], [8.236, 1.189, 9.085], [9.948, 6.637, 5.615], [6.011, 10.142, 7.549], [7.526, 5.428, 5.921], [3.884, 7.204, 9.753], [5.747, 3.474, 6.323], [7.169, 1.18, 12.806], [4.978, 2.168, 6.862], [8.541, 6.893, 12.654], [0.788, 1.82, 10.169], [4.911, 2.234, 8.506], [9.001, 5.64, 6.47], [7.592, 9.221, 12.116], [5.216, 6.1, 6.283], [1.629, 1.094, 7.807], [2.18, 3.361, 12.81], [0.963, 3.523, 7.97], [4.116, 6.387, 13.82], [9.506, 6.975, 9.285], [6.413, 10.295, 12.365], [0.723, 8.542, 14.745], [8.704, 8.169, 11.622], [3.921, 5.762, 10.461], [5.004, 5.4, 12.858], [1.694, 1.78, 12.795], [6.573, 4.87, 8.376], [2.074, 9.091, 7.461], [1.98, 4.346, 20.192], [5.601, 0.183, 11.024], [8.912, 3.073, 12.484], [9.272, 4.836, 14.106], [8.598, 1.502, 12.131], [6.244, 4.941, 6.769], [4.938, 7.596, 6.811], [1.471, 7.997, 8.456], [6.199, 8.6, 7.083], [1.042, 6.544, 5.932], [1.518, 5.007, 5.648], [0.704, 3.779, 6.368], [9.963, 8.104, 19.77], [5.461, 9.797, 13.547], [7.024, 5.875, 22.152], [10.524, 3.352, 21.963], [7.147, 2.99, 19.939], [8.774, 4.76, 22.445], [8.77, 8.639, 23.898], [6.347, 6.809, 18.111], [7.024, 3.35, 21.961], [9.082, 9.898, 20.292], [3.524, 5.874, 22.154], [9.942, 2.668, 14.618], [5.273, 4.76, 22.444], [1.772, -0.488, 22.43], [8.777, 6.2, 23.965], [8.652, 6.806, 20.436], [10.523, 0.631, 22.144], [5.06, 7.318, 14.825], [3.172, 6.364, 17.88], [1.703, 0.83, 20.492], [2.882, -0.104, 18.114], [5.271, 8.64, 23.902], [5.274, 6.199, 23.968], [8.819, 2.116, 19.963], [7.021, 8.603, 21.949], [5.272, 3.386, 23.914], [10.524, 5.877, 22.143], [5.271, 0.944, 23.959], [10.524, 8.606, 21.947], [7.024, 7.349, 23.535], [6.803, 6.272, 19.95], [4.255, 8.466, 16.97], [3.524, 8.6, 21.948], [1.582, 5.185, 18.395], [10.358, 0.836, 19.466], [1.145, 7.088, 19.11], [9.346, 0.932, 17.602], [1.772, 4.76, 22.443], [10.524, 7.348, 23.53], [1.774, 3.386, 23.915], [1.773, 0.943, 23.961], [5.513, 4.808, 20.387], [3.524, 7.349, 23.536], [3.523, 0.627, 22.143], [10.276, 4.965, 17.622], [2.837, 1.389, 16.928], [10.524, 2.093, 23.543], [7.023, 2.093, 23.541], [3.802, 2.729, 18.207], [8.871, 9.611, 16.898], [8.772, 3.386, 23.917], [7.03, 9.759, 16.285], [3.522, 3.35, 21.96], [8.018, 3.655, 16.702], [1.098, 1.317, 16.07], [5.272, -0.489, 22.429], [1.769, 6.199, 23.965], [7.023, 0.627, 22.147], [4.8, 6.493, 16.759], [2.723, 2.444, 20.067], [8.773, 0.944, 23.963], [2.299, 8.47, 17.853], [10.983, 9.532, 18.554], [7.835, 4.708, 19.278], [1.181, 2.403, 18.572], [1.772, 8.639, 23.901], [0.599, 0.909, 14.196], [8.773, -0.486, 22.43], [8.949, 7.929, 17.979], [6.24, 2.691, 17.953], [5.264, 9.523, 15.464], [3.523, 2.093, 23.539], [2.908, 7.016, 13.037], [1.525, 8.167, 16.105], [3.533, 5.49, 15.195], [9.389, 3.544, 13.679], [9.979, 9.534, 15.248], [8.372, 5.9, 17.219], [10.672, 7.142, 14.074], [2.727, 4.359, 15.393], [1.166, 4.551, 12.55], [5.055, 2.439, 18.633], [1.03, 0.074, 11.22], [1.093, 6.583, 11.827], [1.5, 9.6, 13.799], [10.282, 8.597, 11.668], [10.127, 2.88, 16.816], [5.874, 4.685, 16.639], [2.641, 3.42, 14.42], [4.23, 0.676, 15.802], [6.704, 3.693, 16.972], [5.176, 1.984, 19.902]]}, "run_times": ["melt and quench of 2 cells with the learned potential PET-MAD, 64 runs (164 atoms): 3,859 to 5,714 s each on 4 vCPUs (AMD EPYC, Intel Xeon).", "r²SCAN relaxation, 127 runs (164 atoms): 118 to 786 s each on 16 vCPUs (AMD EPYC, Intel Xeon).", "HSE06 single point, 4 runs (164 atoms): 453 to 815 s each on 16 vCPUs (AMD EPYC, Intel Xeon)."]}